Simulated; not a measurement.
{"fragment": "CH3NC(CH3)O", "formula": "C3H6NO", "face": "Ni(111)", "about": "Part of a network of reactions for the thermal atomic layer deposition of Ni on itself. The slab was cut from the crystal at rev-vdW-DF2's lattice (a = 3.497 Å), and is 6.1 Å thick, with its lowest 50% of atoms held. It's a magnet in rev-vdW-DF2, with up to 0.7 μB on an atom, and the learned potentials that proposed its structures take no spin. In rev-vdW-DF2's tests of this slab with Cl, CO and an adatom, a finer k-mesh than the energies' moved an energy of adsorption by up to 0.01 eV (0.8%), a wider cell (where the site was the same) by 0.007 eV (0.4%), and more held layers by 0.01 eV (0.6%), where the percentages are of those energies' mean size. r²SCAN+rVV10 makes the clean slab a stronger magnet than rev-vdW-DF2 does (0.81 μB an atom against 0.65), and can stand apart on it: counted from CH₄ and H₂, it puts a C atom 0.48 eV higher, against at most 0.13 on the pure metals without spin.", "method": "Plane-wave PAW DFT. rev-vdW-DF2 made the structures and vibrations, from starts that learned potentials proposed, and r²SCAN+rVV10, optB88-vdW and RPBE are single points on those structures. optB88-vdW is close kin to rev-vdW-DF2, so their agreement shows little, and RPBE has no dispersion, so it binds large fragments too weakly. A star marks what is adsorbed. Each fragment is alone in its cell on a clean face, where a film that grows is crowded and rough. Energies are electronic, with no zero-point energy unless they say so. The slab is Ni64, with its lowest 32 atoms held, in a cell of 0.85 nm² by 22.5 Å, with a dipole correction. Its k-mesh is 2×2 shifted for structures and 3×3 shifted for energies, which are extrapolated from a Gaussian smearing of 0.2 eV. Each energy had a search for lower electronic states. rev-vdW-DF2's also tested for a magnet, and the other methods have spin only where it found one. Free molecules and solids were relaxed in rev-vdW-DF2 too, in cells and meshes of their own, and each method has one cutoff for them and the slab. Atoms count as bonded within 1.22 times the sum of their covalent radii plus 0.1 Å, and hollows of different stacking aren't told apart. Wavenumbers are with the slab held still, so by the reduced mass the stretch of a bond to one of its atoms is too low, by up to about half where that atom is much the lighter.", "search": "The learned potential PET-MAD relaxed 112 starts, which were made by docking it at random sites. It then tried 96 changes to the lowest. Another learned potential relaxed 144 more starts. DFT relaxed 5 of the proposed structures.", "known_errors": ["Against 9 binding energies of H, O and small molecules on Ru, Rh and Ir, derived from measurements, the mean absolute error was 0.33 eV (29% of the mean size) in rev-vdW-DF2, 0.49 (43%) in r²SCAN+rVV10, 0.33 (29%) in optB88-vdW and 0.29 (25%) in RPBE. In rev-vdW-DF2, all of them were too strong. RPBE's error is mostly that of NH₃ and two alkanes, which it binds too weakly or not at all. In rev-vdW-DF2, 7 differences between them of over 0.2 eV (0.61 on average) were 25% off, and 100% had the right sign. So rev-vdW-DF2 missed our pass mark (0.2 eV and 25%, with differences under 50% off and 85% right in sign). Trends between faces are barely tested. No measured case had a halogen, a precursor or a large ligand, or was on Mo or a compound.", "A random 75 early fragments were searched again, about three times as hard and from another seed. In rev-vdW-DF2 that found a state over 0.1 eV lower (3% of a mean formation energy) in 6 of them, by at most 0.8 eV. The larger ones among them had had about 50 to 65 starts on PET-MAD, where later ones have 112."], "formation_energy_eV": {"reaction": "3 CH4(g) + NH3(g) + H2O(g) → CH3NC(CH3)O* + 5.5 H2(g)", "rev-vdW-DF2": 2.27, "r²SCAN+rVV10": 2.4, "optB88-vdW": 2.09, "RPBE": 3.81, "range": "1.72 eV, 65% of their mean size (0.31 eV without RPBE)", "signs": "agree"}, "in_rev-vdW-DF2": {"bonded": "N to 1 Ni; O to 1 Ni", "bonds_to_the_slab_Å": {"N5–Ni(s)": [1.92], "O11–Ni(s)": [1.91]}, "own_bonds_Å": {"C1–N5": 1.47, "N5–C6": 1.32, "C6–C7": 1.51, "C6–O11": 1.29}, "bader_charge_e": -0.48, "bader_charges_e": {"C1": 0.33, "N5": -1.11, "C6": 1.28, "C7": 0.02, "O11": -1.11}, "work_function_eV": {"clean": 5.33, "with_it": 4.28}, "d_band_centre_of_the_bonded_atoms_when_clean_eV": -1.46, "moment_of_the_cell_μB": {"clean": 41.45, "with_it": 41.5}, "largest_move_of_a_slab_atom_Å": 0.16, "wavenumbers_cm-1": "49 65 74 95 124 164 218 267 272 352 563 582 597 843 990 1008 1073 1090 1107 1339 1369 1380 1412 1423 1427 1438 1490 2897 2952 2955 2970 3006 3066", "poses_and_their_eV_above_it_on_the_structures_mesh": [["N to 1 Ni; O to 1 Ni", 0.0], ["N to 2 Ni; O to 1 Ni", 0.04], ["N to 1 Ni; O to 2 Ni", 0.06]], "structure_Å": "C1 0.00 0.00 2.92; H2 0.14 -0.99 3.39; H3 -0.04 0.77 3.71; H4 0.88 0.20 2.30; N5 -1.20 0.03 2.07; C6 -2.38 -0.01 2.66; C7 -2.52 -0.07 4.16; H8 -3.58 -0.16 4.42; H9 -1.97 -0.94 4.57; H10 -2.11 0.83 4.63; O11 -3.49 0.00 2.00; Ni(s) -1.05 0.04 0.16; Ni(s) -3.57 0.05 0.10"}, "run_times": ["a search for a fragment's poses with the learned potential PET-MAD (75 atoms): 777 s on 16 vCPUs (AMD EPYC).", "relaxations with a learned potential, and not DFT (75 atoms): 29 s on one shared H100.", "rev-vdW-DF2 relaxation of a slab, 6 runs (64 to 75 atoms): 78 to 662 s each on 16 vCPUs (AMD EPYC, Intel Xeon).", "rev-vdW-DF2 single point on a slab, with a search for lower electronic states, 4 runs (64 to 75 atoms): 145 to 293 s each on 16 vCPUs (AMD EPYC, Intel Xeon).", "r²SCAN+rVV10 single point on a slab, with a search for lower electronic states, 2 runs (64 to 75 atoms): 550 to 694 s each on 16 vCPUs (AMD EPYC, Intel Xeon).", "optB88-vdW single point on a slab, with a search for lower electronic states, 2 runs (64 to 75 atoms): 158 to 223 s each on 16 vCPUs (AMD EPYC).", "RPBE single point on a slab, with a search for lower electronic states, 2 runs (64 to 75 atoms): 195 to 316 s each on 16 vCPUs (Intel Xeon).", "rev-vdW-DF2 force constants of an adsorbate by finite differences in the DFT code, 2 runs (75 atoms): 796 to 2,490 s each on 16 vCPUs (Intel Xeon)."]}